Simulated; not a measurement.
{"formula": "Rb2Pa2O5F2", "space_group": "I4/mmm", "property": "refractive index and optical absorption", "method": {"name": "r²SCAN with spin–orbit coupling, by independent particles, with the shift that would give HSE06's gap without the coupling, and without excitons, local fields or phonons", "program": "dft", "known_error": "In our tests it missed 15 measured gaps of compounds of Tl, Pb or Bi by 0.4 eV on average, mostly too low, and eight refractive indices were 4% too high."}, "notes": ["Each transition is smeared by 0.1 eV, which limits how well an onset is placed.", "r²SCAN misplaces the f levels of Pa, so the transitions from or to them are unreliable.", "The remaining notes are on the crystal's structure and ground state.", "Few compounds of Pa have been made, so a missing competing phase is likelier than usual.", "Where empty 5f levels set the gap, that in r²SCAN can be far narrower than a hybrid functional's, and we haven't tested it against measurement.", "With spin–orbit coupling a gap in r²SCAN is usually too narrow, so it needn't be nearer the real one than the gap without."], "values": {"refractive_index_at_long_wavelengths": 1.75, "electronic_permittivity": 3.05, "refractive_index_at_589_nm": 1.77, "refractive_index_at_589_nm_by_polarisation": {"across c": 1.8, "along c": 1.72}, "birefringence_at_long_wavelengths": 0.077, "birefringence_at_589_nm": 0.084, "abbe_number": 37, "onset_of_direct_absorption_at_1_per_μm_eV": 4.86, "onset_above_band_gap_eV": 0.77, "onset_of_direct_absorption_at_10_per_μm_eV": 5.54, "direct_absorption_at_589_nm_per_μm": 0, "efficiency_of_an_ideal_solar_cell_0.5_μm_thick_by_direct_absorption_percent": 0.0}, "structure": {"cell": {"a": 4.261, "c": 23.643}, "sites": [["Rb", "4e", 0, 0, 0.3102], ["Pa", "4e", 0, 0, 0.0895], ["O", "2a", 0, 0, 0], ["O", "8g", 0, 0.5, 0.103], ["F", "4e", 0, 0, 0.1901]], "relaxed_in": "r²SCAN", "starting_structure": "a calculated one from the Alexandria database"}, "ground_state": {"method": "r²SCAN", "program": "dft", "energy_above_hull_meV_per_atom": 34, "magnetic_order": "none"}, "notes_on_the_results": {"notes": ["Every transition is moved up by 1.61 eV, which without the coupling would make the least direct gap 4.90 eV, as in HSE06. The coupling narrows r²SCAN's least direct gap by 0.55 eV, to 2.75 eV, which the shift makes 4.36 eV. It narrows r²SCAN's band gap by 0.64 eV, and the same change turns the 4.72 eV in HSE06 into 4.08 eV.", "Direct absorption that is under 1 per μm, but can still matter in a thick piece, begins at the least direct gap of 4.36 eV.", "Some polarisation reaches 1 per μm at 4.66 eV, and at 5.04 eV all of them do, a spread of 0.38 eV. By axis, it is first reached at 5.04 eV across c and 4.66 eV along c.", "Up to 11 eV, the mean ε₂, smoothed by 0.1 eV, has peaks of 3.1 at 7.3 eV and 3.3 at 10.2 eV.", "Without the coupling, by the same functional and shift, absorption would reach 1 per μm at 5.21 eV, which is 0.49 eV above its band gap of 4.72 eV; the spread between polarisations would be 0.22 eV; the index at 589 nm would be 1.78; the Abbe number would be 36.7; a film's efficiency would be 0.0%."]}, "run_times": {"this_property": ["r²SCAN single point (11 atoms, 49 k-points): 7 s on 4 vCPUs (Intel Xeon).", "HSE06 single point with band energies (11 atoms, 25 k-points, bands at 4 k-points): 49 s on 16 vCPUs (Intel Xeon).", "r²SCAN+SOC single point with band energies (11 atoms, 49 k-points, with a search for the band edges over many further k-points): 14 s on 16 vCPUs (Intel Xeon).", "r²SCAN+SOC single point with independent-particle optics (11 atoms, 72 k-points, 9,000-point k-mesh for the optics, 132 empty bands): 31 min on 32 vCPUs (Intel Xeon).", "r²SCAN single point with independent-particle optics (11 atoms, 72 k-points, 9,000-point k-mesh for the optics, 110 bands): 2.8 min on 16 vCPUs (Intel Xeon).", "r²SCAN single point with independent-particle optics (11 atoms, 100 k-points, 50-point k-mesh for the optics, 110 bands, k·p interpolation between the k-points): 61 s on 4 vCPUs (Intel Xeon).", "Together these used 18 vCPU-hours."]}}